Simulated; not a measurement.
{"formula": "AlO(OH)", "space_group": "Pmn2_1", "property": "the elastic constants, and the bulk, shear and Young's moduli, in a hybrid", "method": {"name": "small strains in a hybrid, starting from the crystal as relaxed in B3LYP", "program": "dft", "run_in": "B3LYP", "as_run": ["The DFT code strained the relaxed crystal in B3LYP. Its stresses are corrected for a coarse k-mesh by runs of r²SCAN."], "by_quantity": ["bulk modulus: B3LYP, Hill's mean"], "in_general": "The crystal is strained slightly along each independent direction, in the hybrid that relaxed it and its own magnetic order. Each cell's atoms are relaxed on a coarse k-mesh, and r²SCAN's change of stress on a fine one corrects for that, except in a magnetic or correlated insulator, or where a strain nearly closes r²SCAN's gap. The moduli are Hill's means at 0 K. The DFT code relaxes the crystal and each strained cell's atoms, and gives the stresses. Our own scripts combine them and fit the constants."}, "notes": ["The DFT code strained the relaxed crystal in B3LYP. Its stresses are corrected for a coarse k-mesh by runs of r²SCAN."], "values": {"bulk_modulus_in_GPa": 139, "shear_modulus_in_GPa": 124, "Young's_modulus_in_GPa": 286}, "structure": {"cell": {"a": 2.841, "b": 4.288, "c": 4.774}, "sites": [["Al", "2a", 0, 0.2165, 0], ["O", "2a", 0, -0.003, 0.3371], ["O", "2a", 0, 0.5077, 0.64], ["H", "2a", 0, 0.3203, 0.517]], "relaxed_in": "B3LYP", "starting_structure": "a measured one from the Crystallography Open Database"}, "notes_on_the_results": {"notes": ["Elastic constants in GPa (atoms relaxed under strains of about 1%, x along a and y in the plane of a and b): C₁₁ = 426, C₁₂ = 73.7, C₁₃ = 113, C₂₂ = 272, C₂₃ = −3.5, C₃₃ = 274, C₄₄ = 123, C₅₅ = 125, C₆₆ = 117.", "A polycrystal, by Hill's mean: bulk modulus 139 GPa, shear modulus 124 GPa, Young's modulus 286 GPa, Poisson's ratio 0.16.", "Held at the hybrid's lattice and not its own, and with its atoms relaxed, r²SCAN gives a bulk modulus of 135 GPa and a shear modulus of 128 GPa."]}, "run_times": {"this_calculation": ["r²SCAN relaxation in a fixed cell for the elastic constants, 4 runs (8 atoms, 320 k-points): from 11 s (6 steps) to 15 s (5 steps) on 4 vCPUs (AMD EPYC), summing to 56 s.", "r²SCAN relaxation in a fixed cell for the elastic constants, 3 runs (8 atoms, 320 k-points): from 7 s (6 steps) to 13 s (5 steps) on 16 vCPUs (Intel Xeon), summing to 33 s.", "B3LYP relaxation in a fixed cell for the elastic constants, 6 runs (8 atoms, 54 k-points): from 6 s (5 steps) to 8 s (4 steps) on 16 vCPUs, summing to 40 s.", "r²SCAN single point for the elastic constants, 12 runs (8 atoms): from 3 s (54 k-points) to 5 s (320 k-points) on 4 vCPUs (AMD EPYC), summing to 49 s.", "Together these used 26 vCPU-minutes."]}}